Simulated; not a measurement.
{"material": "amorphous SiO₂/largely crystalline HfO₂ with an oxide layer of 75% Te and 25% La", "family": "dipole layers between amorphous silica and largely crystalline hafnia", "design": {"dopant": "Te", "codopant": "La", "share": 25}, "added_cations_1e14_per_cm2": {"La": 1.81, "Te": 5.44}, "method": "Learned potentials made this structure. NEP89 quenched the two films, and PET-MAD relaxed them, and then, with every mass set to 25 u, melted the middle of the stack at 5000 K, held it at 3200 K for 4.5 ps, cooled it to 1400 K in 9 ps and then to 100 K, and relaxed it. r²SCAN at 500 eV (PAW, Γ point, dipole correction) then relaxed it for up to 12 steps, towards 0.12 eV/Å. Atoms tagged 0 stayed where the potentials put them, and those tagged 2 moved as one body. The undoped stacks' and crystalline oxides' values were calculated beforehand in the DFT code, with the same PAW files. A threshold shift is the vacuum step of a blank, which is the same stack with a layer of HfO₂, less this stack's.", "check_against_measurements": "This method missed its check: for six elements, differences between mean shifts were 0.32 V off, where 0.25 was allowed and predicting no change gives 0.44. That supports a large change's direction, and not its size. The other quantities are unchecked. No measured shift was compared for Te.", "limits": "There is no silicon channel, gate metal or fixed charge, and the layer was put at the interface by hand. The potentials have no explicit long-range electrostatics. PET-MAD's energies favour large dipoles more than r²SCAN's do, so it probably exaggerates differences between layers. The slab's free faces can set its gap. The melt's height is fixed by an assumed volume for each oxide, which the added thickness mostly repeats.", "note": "This is one small glass. Its step scatters from glass to glass by 0.6 to 1.2 V, depending on the layer, so only the mean of many is a prediction. A state's shares are as the DFT code divides it among the atoms, and another division would give other shares.", "zero_of_the_shifts": "The blank only adds HfO₂ to HfO₂, which should shift nothing, yet its vacuum step lies 0.26 ± 0.05 V from that of the stack with no layer, for an unknown cause. So the zero of these shifts is unsure by about that much, and those from the blank were mostly more negative than the measured ones.", "threshold_shift_of_all_cells_V": {"mean": -0.716, "standard_error": 0.081, "cells": 128, "mean_from_the_stack_with_no_layer": -0.451}, "r2SCAN": {"vacuum_step_hafnia_less_silica_eV": -0.804, "slab_gap_eV": 3.81, "highest_filled_state_shares": {"Si": 0.0, "O": 0.79, "Hf": 0.02, "Te": 0.18, "La": 0.01}, "lowest_empty_state_shares": {"Si": 0.01, "O": 0.46, "Hf": 0.03, "Te": 0.46, "La": 0.04}, "threshold_shift_V": -0.797, "largest_force_left_eV_per_angstrom": 0.092, "dopants": {"La": {"effective_coordination_number": 5.76, "oxygen_bond_angstrom": 2.463, "share_of_its_oxygens_on_Si": 0.07, "share_of_its_oxygens_on_Hf": 0.5}, "Te": {"effective_coordination_number": 3.32, "oxygen_bond_angstrom": 1.921, "share_of_its_oxygens_on_Si": 0.17, "share_of_its_oxygens_on_Hf": 0.44}}, "Si_O_Si_bridges": 46, "oxygens_on_one_Si": 4, "O_O_bonds": 0}, "structure_from_the_learned_potentials": {"cell_angstrom": [10.5, 10.5, 30.0], "elements": "Si Si Si Si O Si O O O O O O O O Si O Si O O O O Si Si O Si O Si Si O Si O Si O O Si O O Si Si O Si O O O Si O Si O O O O O O O O Si O O O Si O O O O O O Si O O O Si O O O O Hf Hf Hf O O Hf O Hf O Hf O O Hf O O Hf Hf O O Hf Hf O O Hf Hf O O O O Hf O O Hf O Hf O O Hf O O O O O O O Hf O O O O Hf Hf O O O O O Hf Hf O O O O O O O O Hf Hf O O O O O Te Te O O O O O Te O La Te O Te Te O La O O", "tags": "10110101010010101001100110010000001010010001110011011111001011010101111012222222211112211112212111111122111221212121221211121121221112221212222211111111111111111111111", "positions_angstrom": [[3.092, 1.143, 12.726], [0.029, 0.477, 6.312], [5.494, 1.118, 11.054], [1.382, 1.149, 9.998], [0.359, 4.674, 5.673], [9.528, 2.66, 11.06], [9.82, 3.483, 7.695], [9.197, 1.245, 11.779], [0.684, 6.24, 7.882], [6.847, 0.427, 11.632], [0.181, 1.954, 5.66], [3.672, 9.9, 7.964], [0.254, 7.623, 9.948], [10.15, 7.222, 5.684], [4.719, 3.795, 9.623], [7.643, 7.976, 5.762], [10.32, 6.195, 9.234], [6.54, 6.491, 7.56], [8.519, 3.264, 5.392], [4.628, 1.5, 12.348], [0.527, 10.255, 9.763], [5.299, 6.483, 8.572], [2.772, 0.63, 7.363], [9.849, 6.509, 12.576], [8.352, 10.404, 11.413], [7.267, 3.893, 7.614], [9.726, 9.904, 8.833], [2.882, 5.168, 11.686], [4.418, 3.445, 8.063], [9.18, 8.419, 6.188], [9.658, 9.838, 5.513], [4.358, 3.107, 6.493], [4.987, 6.878, 5.481], [2.139, 1.494, 8.591], [0.032, 5.12, 12.025], [1.559, 10.446, 6.52], [9.551, 8.158, 18.984], [0.732, 6.16, 6.252], [6.57, 6.749, 5.972], [5.077, 7.951, 9.27], [3.713, 6.039, 6.144], [9.44, 8.628, 7.807], [3.912, 6.239, 7.748], [4.849, 10.448, 10.157], [4.102, 9.253, 9.388], [2.52, 6.587, 10.997], [8.556, 4.02, 8.569], [9.779, 0.637, 7.757], [5.578, 2.531, 10.216], [0.532, 9.341, 17.001], [2.232, 6.563, 5.751], [0.425, 2.41, 10.301], [5.494, 5.25, 9.625], [8.881, 9.144, 12.331], [8.448, 3.151, 9.939], [10.033, 8.115, 12.911], [7.074, 5.351, 5.321], [8.817, 5.601, 8.892], [9.6, 3.798, 12.242], [9.993, 3.36, 6.084], [0.246, 5.161, 10.407], [2.304, 0.964, 11.304], [3.708, 4.437, 5.796], [10.042, 2.36, 16.003], [3.584, 1.677, 6.404], [4.033, 4.692, 17.253], [7.146, 3.866, 5.99], [3.392, 4.079, 10.572], [2.722, 8.906, 10.167], [8.477, 9.965, 9.854], [1.629, 7.935, 10.831], [5.812, 2.971, 5.759], [8.332, 8.996, 16.776], [0.754, 6.543, 24.626], [7.757, 6.543, 24.619], [4.257, 10.424, 23.148], [6.006, 2.588, 24.249], [7.756, 10.426, 23.15], [6.006, 4.059, 22.856], [9.508, 6.588, 22.663], [9.505, 2.588, 24.255], [5.972, 10.468, 19.023], [4.053, 9.496, 19.134], [0.775, 2.706, 20.842], [0.69, 9.448, 19.293], [6.007, 6.587, 22.663], [9.507, 4.059, 22.865], [4.349, 4.141, 19.345], [2.714, 4.954, 15.117], [9.483, 5.539, 19.011], [7.847, 9.434, 19.248], [7.757, 5.174, 23.146], [7.752, 3.736, 24.676], [0.767, 5.456, 20.971], [0.757, 5.176, 23.151], [7.727, 4.076, 19.288], [7.722, 2.65, 20.752], [3.28, 0.572, 16.16], [0.728, 4.146, 19.365], [2.509, 1.611, 20.542], [4.276, 2.677, 20.794], [5.979, 2.89, 18.96], [2.503, 1.339, 22.666], [2.505, 9.312, 22.865], [9.509, 1.582, 20.549], [0.729, 0.182, 20.973], [2.441, 0.273, 18.996], [0.754, 10.426, 23.152], [6.008, 1.336, 22.666], [6.063, 6.776, 20.527], [2.502, 6.59, 22.668], [9.563, 3.018, 19.065], [4.256, 5.175, 23.147], [4.432, 7.098, 15.031], [4.258, 6.541, 24.622], [7.798, 5.417, 20.994], [9.505, 9.31, 22.86], [4.257, 3.734, 24.674], [4.206, 0.165, 20.961], [6.007, 9.308, 22.859], [5.981, 1.473, 20.498], [7.753, 0.154, 20.968], [4.244, 5.455, 20.996], [0.756, 1.294, 24.626], [1.538, 4.799, 12.545], [9.504, 6.842, 20.579], [2.506, 2.588, 24.252], [1.075, 4.626, 17.218], [7.755, 8.985, 24.676], [0.753, 8.986, 24.677], [6.826, 6.525, 16.155], [4.292, 8.338, 17.418], [2.495, 6.958, 20.594], [2.505, 7.838, 24.253], [4.257, 8.983, 24.676], [0.756, 3.736, 24.679], [0.717, 8.002, 20.86], [7.756, 1.293, 24.625], [2.52, 5.629, 19.07], [4.255, 1.292, 24.621], [2.506, 4.061, 22.863], [9.506, 1.339, 22.669], [6.006, 7.837, 24.249], [9.505, 7.837, 24.249], [2.499, 3.059, 19.002], [0.958, 0.185, 14.795], [7.988, 4.184, 17.187], [2.333, 8.276, 19.026], [3.232, 10.146, 13.436], [2.54, 5.852, 17.048], [5.993, 8.174, 16.53], [2.523, 2.255, 13.708], [9.98, 8.297, 14.565], [4.388, 7.978, 20.469], [9.5, 5.043, 15.111], [7.71, 7.992, 20.72], [2.553, 9.678, 15.173], [6.649, 7.942, 18.405], [1.884, 2.537, 15.828], [4.541, 5.299, 14.6], [4.123, 5.393, 12.727], [8.606, 3.472, 15.537], [9.727, 9.949, 15.761], [6.049, 5.389, 19.118], [9.044, 6.596, 16.893], [9.469, 0.233, 19.008], [1.0, 8.469, 12.258]]}, "structure_after_r2SCAN": {"cell_angstrom": [10.5, 10.5, 30.0], "elements": "Si Si Si Si O Si O O O O O O O O Si O Si O O O O Si Si O Si O Si Si O Si O Si O O Si O O Si Si O Si O O O Si O Si O O O O O O O O Si O O O Si O O O O O O Si O O O Si O O O O Hf Hf Hf O O Hf O Hf O Hf O O Hf O O Hf Hf O O Hf Hf O O Hf Hf O O O O Hf O O Hf O Hf O O Hf O O O O O O O Hf O O O O Hf Hf O O O O O Hf Hf O O O O O O O O Hf Hf O O O O O Te Te O O O O O Te O La Te O Te Te O La O O", "tags": "10110101010010101001100110010000001010010001110011011111001011010101111012222222211112211112212111111122111221212121221211121121221112221212222211111111111111111111111", "positions_angstrom": [[3.105, 1.051, 12.684], [0.029, 0.477, 6.312], [5.499, 1.106, 11.042], [1.376, 1.13, 9.982], [0.359, 4.674, 5.673], [9.51, 2.604, 11.019], [9.82, 3.483, 7.695], [9.202, 1.192, 11.749], [0.684, 6.24, 7.882], [6.845, 0.402, 11.623], [0.181, 1.954, 5.66], [3.672, 9.9, 7.964], [0.26, 7.589, 9.948], [10.15, 7.222, 5.684], [4.72, 3.783, 9.613], [7.643, 7.976, 5.762], [10.327, 6.17, 9.231], [6.54, 6.491, 7.56], [8.519, 3.264, 5.392], [4.634, 1.476, 12.338], [0.531, 10.229, 9.75], [5.299, 6.483, 8.572], [2.772, 0.63, 7.363], [9.813, 6.433, 12.466], [8.343, 10.363, 11.392], [7.267, 3.893, 7.614], [9.726, 9.904, 8.833], [2.861, 5.093, 11.618], [4.418, 3.445, 8.063], [9.18, 8.419, 6.188], [9.658, 9.838, 5.513], [4.358, 3.107, 6.493], [4.987, 6.878, 5.481], [2.139, 1.494, 8.591], [0.021, 5.044, 11.971], [1.559, 10.446, 6.52], [9.505, 7.612, 18.752], [0.732, 6.16, 6.252], [6.57, 6.749, 5.972], [5.087, 7.952, 9.261], [3.713, 6.039, 6.144], [9.44, 8.628, 7.807], [3.912, 6.239, 7.748], [4.847, 10.439, 10.15], [4.101, 9.243, 9.387], [2.54, 6.545, 10.978], [8.556, 4.02, 8.569], [9.779, 0.637, 7.757], [5.584, 2.525, 10.213], [0.545, 8.918, 16.863], [2.232, 6.563, 5.751], [0.402, 2.375, 10.258], [5.488, 5.244, 9.622], [8.87, 9.08, 12.267], [8.427, 3.113, 9.91], [10.002, 8.023, 12.835], [7.074, 5.351, 5.321], [8.817, 5.601, 8.892], [9.587, 3.735, 12.19], [9.993, 3.36, 6.084], [0.262, 5.097, 10.354], [2.315, 0.947, 11.262], [3.708, 4.437, 5.796], [10.071, 2.101, 15.779], [3.584, 1.677, 6.404], [3.902, 4.19, 17.011], [7.146, 3.866, 5.99], [3.344, 4.027, 10.478], [2.724, 8.872, 10.157], [8.461, 9.959, 9.826], [1.644, 7.887, 10.822], [5.812, 2.971, 5.759], [8.316, 8.643, 16.659], [0.673, 5.97, 24.378], [7.676, 5.97, 24.371], [4.176, 9.851, 22.9], [5.925, 2.016, 24.001], [7.676, 9.853, 22.902], [5.926, 3.486, 22.608], [9.428, 6.015, 22.415], [9.425, 2.015, 24.007], [5.899, 9.906, 18.774], [3.979, 8.957, 18.916], [0.694, 2.176, 20.588], [0.635, 8.901, 19.08], [5.927, 6.014, 22.415], [9.426, 3.487, 22.617], [4.267, 3.596, 19.089], [2.666, 4.731, 14.936], [9.382, 4.998, 18.784], [7.78, 8.887, 18.95], [7.676, 4.601, 22.898], [7.672, 3.164, 24.428], [0.68, 4.903, 20.728], [0.676, 4.603, 22.903], [7.64, 3.524, 19.023], [7.632, 2.102, 20.495], [3.318, 0.17, 16.032], [0.622, 3.627, 19.127], [2.412, 1.071, 20.295], [4.173, 2.125, 20.513], [5.894, 2.329, 18.699], [2.422, 0.767, 22.418], [2.424, 8.739, 22.617], [9.42, 1.036, 20.305], [0.651, -0.355, 20.742], [2.368, -0.276, 18.78], [0.674, 9.854, 22.904], [5.927, 0.764, 22.418], [5.996, 6.203, 20.293], [2.422, 6.018, 22.42], [9.476, 2.474, 18.816], [4.176, 4.602, 22.899], [4.436, 6.781, 14.864], [4.177, 5.968, 24.373], [7.705, 4.853, 20.744], [9.425, 8.738, 22.612], [4.176, 3.161, 24.426], [4.138, -0.388, 20.721], [5.926, 8.736, 22.611], [5.908, 0.912, 20.242], [7.683, -0.396, 20.705], [4.181, 4.884, 20.756], [0.675, 0.721, 24.378], [1.526, 4.728, 12.48], [9.424, 6.299, 20.346], [2.425, 2.015, 24.004], [0.968, 4.309, 17.005], [7.674, 8.412, 24.428], [0.672, 8.413, 24.429], [6.75, 6.102, 15.784], [4.261, 7.845, 17.206], [2.437, 6.415, 20.379], [2.424, 7.266, 24.005], [4.176, 8.41, 24.427], [0.676, 3.164, 24.431], [0.647, 7.447, 20.637], [7.676, 0.721, 24.377], [2.478, 5.074, 18.876], [4.175, 0.719, 24.372], [2.426, 3.488, 22.614], [9.425, 0.767, 22.421], [5.926, 7.264, 24.001], [9.424, 7.265, 24.001], [2.375, 2.504, 18.684], [0.957, -0.109, 14.72], [7.898, 3.707, 16.919], [2.274, 7.715, 18.804], [3.244, 10.011, 13.275], [2.476, 5.468, 16.893], [5.898, 7.725, 16.232], [2.533, 2.106, 13.714], [9.9, 8.103, 14.474], [4.336, 7.414, 20.222], [9.415, 4.729, 14.897], [7.625, 7.434, 20.434], [2.554, 9.389, 14.953], [6.647, 7.369, 18.064], [1.921, 2.19, 15.852], [4.506, 4.966, 14.47], [4.142, 5.22, 12.617], [8.6, 3.11, 15.263], [9.716, 9.642, 15.75], [5.954, 4.842, 18.854], [8.909, 6.174, 16.709], [9.415, -0.298, 18.762], [0.993, 8.395, 12.248]]}, "run_times": ["melt and quench of 2 cells with the learned potential PET-MAD, 64 runs (167 atoms): 2,096 to 5,328 s each on 4 vCPUs (AMD EPYC, Intel Xeon).", "r²SCAN relaxation, 128 runs (167 atoms): 142 to 1,165 s each on 16 vCPUs (AMD EPYC, Intel Xeon).", "HSE06 single point, 4 runs (167 atoms): 651 to 1,505 s each on 16 vCPUs (AMD EPYC, Intel Xeon)."]}